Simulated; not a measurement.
{"formula": "BaZr2Bi2", "space_group": "I4/mmm", "property": "relaxed structure and formation energy", "method": {"name": "r²SCAN+rVV10", "program": "dft"}, "notes": ["The hull is built from a list of measured and predicted phases of these elements, in the same method. Most of those were relaxed by a learned potential and then loosely by DFT, which in a few left the potential's cell as it was.", "In our tests the cohesive energies of 22 transition metals missed by 0.4 eV per atom on average, and a compound carries its elements' errors in proportion.", "Without spin–orbit coupling, which lowers free atoms of Tl, Pb, Bi and Po, the cohesive energy is too high.", "The states at the Fermi level are averaged over about 0.1 eV.", "Our list of phases has no other structure of this formula, so none was compared."], "caution": "Some of these results are doubtful; see the notes after them.", "structure": {"cell": {"a": 4.52, "c": 15.284}, "sites": [["Ba", "2a", 0, 0, 0], ["Zr", "4d", 0, 0.5, 0.25], ["Bi", "4e", 0, 0, 0.3811]], "relaxed_in": "r²SCAN+rVV10", "before_relaxation": {"source": "a calculated one from the Alexandria database", "space_group": "I4/mmm", "cell": {"a": 4.568, "c": 15.219}, "sites": [["Ba", "2a", 0, 0, 0], ["Zr", "4d", 0, 0.5, 0.25], ["Bi", "4e", 0, 0, 0.3816]]}}, "values": {"formation_energy_eV_per_atom": -0.625, "energy_above_hull_meV_per_atom": 105, "cohesive_energy_eV_per_atom": 4.48, "band_gap_eV": 0.0, "states_at_fermi_level_per_eV_per_atom": 0.58, "unenhanced_sommerfeld_coefficient_mJ_per_K2_per_mol_of_atoms": 1.36, "density_g_per_cm3": 7.85, "volume_Å3_per_atom": 31.23, "magnetic_order": "antiferromagnetic", "kind_of_order_is_decided_in_this_method": true, "net_moment_μB_per_formula_unit": 0.0, "formation_energy_with_spin_orbit_eV_per_atom": -0.603, "band_gap_with_spin_orbit_eV": 0.0, "states_at_fermi_level_with_spin_orbit_per_eV_per_atom": 0.6, "dimensions_of_bonding": 3, "is_polar": false, "nearest_neighbours_Å": {"Zr–Bi": 3.02, "Ba–Bi": 3.68}, "neighbours": {"Ba": "8 Bi at 3.68 Å [cube]", "Zr": "4 Bi at 3.02 Å and 4 Zr at 3.20 Å", "Bi": "4 Zr at 3.02 Å, 1 Bi at 3.63 Å and 4 Ba at 3.68 Å"}, "lowest_mixture_of_other_formulas": [{"formula": "Ba5Bi4", "space_group": "Cmce", "share_of_atoms": 0.36, "formation_energy_eV_per_atom": -1.187, "structure_is_by_analogy": true}, {"formula": "Zr10Bi7", "space_group": "P-31m", "share_of_atoms": 0.34, "formation_energy_eV_per_atom": -0.499, "structure_is_by_analogy": true}, {"formula": "Zr2Bi", "space_group": "I4/mmm", "share_of_atoms": 0.3, "formation_energy_eV_per_atom": -0.444, "structure_is_by_analogy": true}], "energy_above_that_mixture_meV_per_atom": 105}, "notes_on_the_results": {"notes": ["DFT reaches this structure both by itself and after a learned potential has taken the relaxation's first steps. No distortion of lower symmetry was looked for, except any that an order of spins or orbitals brings, so the crystal may be unstable against one.", "The values with spin–orbit coupling rest on a further run, with no atom moved and the spins started along c. All the others leave it out. In our tests on four compounds of Pb, formation energies lay 0.12 eV per atom below measured enthalpies on average without the coupling, and 0.03 below with it. The coupling's change in the states at the Fermi level is only rough, above all near a band's edge, since its tetrahedra aren't corrected for the bands' curvature.", "The formation energy is relative to bcc Ba, ω-Zr (lower in r²SCAN+rVV10 than its usual form) and rhombohedral Bi.", "DFT often gives a metal weak moments that the real one lacks, so this one's may not be real.", "In its magnetic order, a distortion strains the crystal by up to 0.7% and shifts atoms by up to 0.05 Å, which is averaged out in the structure that is given."], "on_the_method": {"known_error": "On compounds with a large volume per atom in our tests, it missed measured formation enthalpies by 0.06 eV per atom and volumes by 1.7% on average. Its competing phases and elements may have used any of our builds. Put on one zero, their energies agreed within 0.13 meV per atom in nine of ten, but about one magnetic run in fifty ended in another state."}}, "run_times": {"relaxation_and_ground_state": ["The learned potential PET-MAD, first guess at the structure, which DFT may not use (5 atoms): 8 s on 4 vCPUs (Intel Xeon).", "r²SCAN+rVV10 single point, 12 runs: from 4 s (5 atoms, 243 k-points, light settings) to 17 s (10 atoms, 128 k-points, spin-polarised, light settings) on 4 vCPUs (AMD EPYC), summing to 2.1 min.", "r²SCAN+rVV10 single point, 7 runs (spin-polarised): from 9 s (10 atoms, 128 k-points, light settings) to 24 s (10 atoms, 288 k-points) on 16 vCPUs, summing to 1.8 min.", "r²SCAN+rVV10 relaxation, 4 runs (spin-polarised): from 10 s (5 atoms, 243 k-points, 2 steps) to 40 s (10 atoms, 128 k-points, 6 steps) on 16 vCPUs (AMD EPYC), summing to 89 s.", "r²SCAN+rVV10 relaxation, 3 runs (5 atoms, 4 steps): from 10 s (243 k-points) to 15 s (100 k-points, spin-polarised) on 4 vCPUs (AMD EPYC), summing to 38 s.", "r²SCAN+rVV10 single point with band energies (10 atoms, 288 k-points, bands at 239 k-points, spin-polarised): 40 s on 16 vCPUs (AMD EPYC).", "r²SCAN+rVV10 single point with density of states (10 atoms, 80 k-points, 640-point k-mesh for the density of states, spin-polarised): 33 s on 16 vCPUs (AMD EPYC).", "r²SCAN+rVV10+SOC single point with density of states (10 atoms, 80 k-points, 640-point k-mesh for the density of states): 1.7 min on 16 vCPUs (AMD EPYC).", "Together these used 1.8 vCPU-hours."]}}